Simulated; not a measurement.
{"formula": "Mo5Cr4", "space_group": "I4/mmm", "property": "magnetic ordering temperature, exchange couplings and magnons", "method": {"name": "r²SCAN linear response, with a classical Monte Carlo", "program": "The DFT code and UppASD 6.0.2"}, "notes": ["The spins are turned slightly, with all the electrons free to relax, and the energy is mapped on E = −Σ J e·e over pairs of unit vectors, so a positive J favours parallel spins.", "The Curie–Weiss temperature is much rougher than an ordering temperature, and can have the wrong sign where couplings compete.", "A coupling's neighbours are the number of such pairs that an atom of its first site has, on average.", "An element's sites are numbered as they come in the structure.", "The remaining notes are on the crystal's structure and ground state.", "r²SCAN puts the magnetic metals Cr, Fe and Co too low in energy beside many of their compounds, so one that has been made can seem unstable, most of all where that element is among its competing phases.", "r²SCAN can give a metal moments that are too large, or that the real one lacks, and can choose the wrong order."], "caution": "Some of these results are doubtful; see the notes after them.", "values": {"neel_temperature_K": 1920, "mean_field_temperature_K": 2660, "curie_weiss_temperature_K": -2210, "model_keeps_the_order": true, "magnon_bandwidth_meV": 939, "fastest_magnon_speed_km_per_s": 290, "mean_spins_with_what_they_induce_μB": {"Cr": 1.54}, "chief_couplings": [{"pair": "Cr–Cr", "distance_Å": 2.62, "neighbours": 4, "spins": "opposed", "J_meV": -141.5}, {"pair": "Cr–Cr", "distance_Å": 2.99, "neighbours": 1, "spins": "parallel", "J_meV": -27.3}, {"pair": "Cr–Cr", "distance_Å": 3.08, "neighbours": 2, "spins": "parallel", "J_meV": 8.2}, {"pair": "Cr–Cr", "distance_Å": 4.29, "neighbours": 2, "spins": "parallel", "J_meV": -12.3}, {"pair": "Cr–Cr", "distance_Å": 4.39, "neighbours": 2, "spins": "parallel", "J_meV": 8.7}, {"pair": "Cr–Cr", "distance_Å": 5.11, "neighbours": 4, "spins": "opposed", "J_meV": -9.7}, {"pair": "Cr–Cr", "distance_Å": 5.36, "neighbours": 4, "spins": "parallel", "J_meV": 10.6}]}, "structure": {"cell": {"a": 9.196, "c": 3.081}, "sites": [["Mo", "2a", 0, 0, 0], ["Mo", "8h", 0.3309, 0.3309, 0], ["Cr", "8i", 0.3375, 0, 0]], "relaxed_in": "r²SCAN", "starting_structure": "a calculated one from the Alexandria database"}, "ground_state": {"method": "r²SCAN", "program": "dft", "energy_above_hull_meV_per_atom": 131, "magnetic_order": "antiferromagnetic"}, "notes_on_the_results": {"notes": ["The state that began with all its spins parallel has lost its moments, and lies 208 meV per spin above this order in r²SCAN, which is far less than parallel spins do in the model. So its spins don't follow the model, and none of these values can be relied on.", "In this calculation it is a metal. The moments on Mo1 (0.33 μB) and Mo2 (0.71 μB) count as induced, and not as spins. Induced moments are by Hirshfeld's partitioning.", "All of one atom's couplings add up to: Cr +688 meV. In such a sum each counts as positive where it favours this order. The model fades them out between 12 and 24 Å, and each sum is of the faded ones, though the chief couplings are given whole. In the model, parallel spins lie 629 meV per spin above this order, with the structure held.", "In the model this order is stable against every small turn, so no spiral, canting or other order lies lower.", "The magnons are from linear spin-wave theory without anisotropy. The higher magnons would be broadened by the electrons' spin flips.", "The response is on a k-mesh of 384 points, with a smearing of 0.1 eV.", "A metal's distant couplings converge slowly. In our test on 142 metals of up to 16 atoms, by the force theorem, a k-mesh 1.5 times as fine, with the couplings faded out by 36 Å, changed the mean-field temperature by a median 1%. It changed those stiffnesses and magnon speeds that we would give as values by a median 3%, and one in ten by over 14%, and it reversed the order's stability against small turns in 9 of the metals."]}, "run_times": {"this_property": ["r²SCAN single point (18 atoms, 81 k-points, spin-polarised, light settings): 14 s on 4 vCPUs (Intel Xeon).", "r²SCAN single point with exchange couplings (18 atoms, 384 k-points, spin-polarised): 8.1 min on 16 vCPUs (Intel Xeon).", "UppASD, classical Heisenberg Monte Carlo temperature scan with the model's ground state and spin waves (8 spins and 7,188 couplings per cell, supercells of some thousands of spins): 6.2 min on 4 vCPUs (AMD EPYC).", "Together these used 2.6 vCPU-hours."]}}